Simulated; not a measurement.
{"subject": "Diffusion of Sb along the coincidence interface of Mo(110) with Ti-terminated TiN(111)", "series": ["Solutes and the host's own atoms diffusing along the coincidence interface of Mo(110) with Ti-terminated TiN(111), in which the moving element changes", "Diffusion of Sb along interfaces of Mo (bcc), in which the liner or cap changes"], "method": "Plane-wave PAW r²SCAN, at a cutoff of 510 eV, with no spin–orbit coupling, zero-point energy, tunnelling or entropy. The periodic cell has 175 sites and one defect, 7.7 Å from its images. Its size is fixed, as are the atoms at its second interface, 13.5 Å away through the Mo and 9.6 Å on the other side. The perfect crystal's cell has 128 sites, and meshes that are about as dense. A learned potential proposed the defect's forms and the hops between them, some of several atoms at once, from 4.5 Å into the Mo, where heights are negative, to 1.0 Å beyond the interface. The guest wasn't tried on the sites of the TiN or inside that, where it may lie lower. An optimiser of ours then relaxed on r²SCAN's forces the forms that might be lowest, and the forms and saddles of the lowest routes, aiming at 0.03 eV/Å, on 4 k-points and with a Gaussian smearing of 0.25 eV. Those runs had no spin. Hops in which atoms pass from site to site in a ring round the cell were left out. Each relaxed hop was traced from end to end, in steps that move no atom by more than about 1 Å, so a short one may have no points but its ends and its top. No frequencies were calculated. Each energy is a single point on 24 k-points, with a search for lower electronic states, extrapolated from a smearing of 0.15 eV. There the program solves a few k-points and interpolates to the rest, and the search's trials take a coarser mesh. The other methods are such single points on r²SCAN's deciding structures, on 24 k-points, scaled to their own volume of Mo: PBEsol (480 eV, lengths × 0.9932) and RPBE (480 eV, lengths × 1.008). Lengths, charges and moments are r²SCAN's. A route is a chain of hops that carries Sb on without end, at least partly along the named direction, and its migration barrier is its highest point over that defect's lowest form. A guest and its vacancy or extra atom travel together, within about half the cell's width, so routes on which they part are left out. Each activation energy counts from the lowest state in its own cell, so where the interface binds the mover it can have a higher one than the crystal and still carry more. An activation energy adds the cost of forming that defect from the lowest state of Sb in the same cell, with the host's atoms taken from or given to the perfect crystal.", "known_errors": "In random cases without a gap, a second search, twice as hard and on another potential, changed the easiest direction's value by 0.03 eV on average (2% of the mean value), and by over 0.1 eV in 4 of 32, and the other direction's by 0.02 eV on average (1% of the mean value), and by over 0.1 eV in 3 of 32. In tests, mostly of metals' grain boundaries, a new search in a cell of about twice the area changed the easiest direction's value by 0.15 eV on average (8% of the mean value), and by over 0.1 eV in 7 of 12, and the other direction's by 0.13 eV on average (6% of the mean value), and by over 0.1 eV in 3 of 11. One ordered boundary or interface at 0 K isn't a real one, which is more disordered and has many routes.", "lab_check": "This sort missed its lab check, of activation energies along wires' interfaces. Differences between liners or caps were off by 0.39 eV, or 128% of their measured size. Real liners and caps are often amorphous, and ours are crystals.", "clean_interface": {"method": "r²SCAN", "surface_cells_of_wire_and_partner": [14, 13], "angle_between_their_shortest_lattice_vectors_deg": 0.8, "wire_strain_percent": 0, "partner_principal_strains_percent": [0.2, -2.7], "wire_thickness_A": 13.5, "partner_thickness_A": 9.7, "wire_atoms_in_a_full_layer": 14, "wire_atoms_added_at_the_interface": 0, "wires_outer_layers": [{"atoms": 14, "spacing_from_the_partners_first_layer_A": 2.35}], "pairs_across_the_interface": {"Mo-N": {"shortest_A": 3.59}, "Mo-Ti": {"shortest_A": 2.71, "within_3.77_A": {"pairs_per_nm2": 51.9, "mean_A": 3.07}}}, "work_of_separation_J_m2": 5.09, "work_of_parting_one_layer_within_the_wire_J_m2": 6.05, "found_by": "learned potentials' searches over translations and the number of the wire's atoms, with the lowest forms relaxed in r²SCAN. The orientation and termination were chosen, and the interface was kept sharp."}, "in_the_perfect_crystal": [{"defect": "Sb on a site", "searched": {"PET-MAD": {"starts": 5, "forms": 1}, "r²SCAN": {"forms": 1}}, "forms": [{"form": "A", "Sb": {"neighbours_A": {"Mo": [2.79, 2.79, 2.79, 2.8, 2.8, 2.8, 2.8, 2.8, 3.15, 3.15, 3.15, 3.15, 3.15, 3.15]}, "next_atom_beyond_those_A": 4.47, "Voronoi_volume_A3": 16.5, "from_the_nearest_Mo_site_A": 0.0, "Bader_charge_e": -0.5}, "over_the_lowest_form_eV": {"r²SCAN": 0.0}}], "lowest_form_over_the_lowest_state_of_Sb_here_eV": {"r²SCAN": 0.0, "PBEsol": 0.0, "RPBE": 0.0}}, {"defect": "Sb in place of Mo, with one Mo vacancy", "searched": {"PET-MAD": {"starts": 25, "forms": 6, "paths": 13}, "r²SCAN": {"forms": 3, "paths": 3}}, "forms": [{"form": "A", "Sb": {"neighbours_A": {"Mo": [2.74, 2.74, 2.74, 2.87, 2.87, 2.87, 3.0, 3.0, 3.0, 3.0, 3.3, 3.3, 3.3]}, "next_atom_beyond_those_A": 4.23, "Voronoi_volume_A3": 18.6, "from_the_nearest_Mo_site_A": 0.27, "Bader_charge_e": -0.47}, "emptiest_Mo_site_before_it_was_emptied": {"neighbours_A": {"Mo": [2.73, 2.73, 2.73, 2.73, 2.73, 2.73, 2.73, 2.73, 3.15, 3.15, 3.15, 3.15, 3.15, 3.15]}, "next_atom_beyond_those_A": 4.46, "Voronoi_volume_A3": 15.6}, "nearest_atom_to_that_site_now_A": 2.46, "Sb_to_that_A": 2.46, "over_the_lowest_form_eV": {"r²SCAN": 0.0}}, {"form": "B", "Sb": {"neighbours_A": {"Mo": [2.79, 2.8, 2.8, 2.8, 2.8, 2.8, 2.81, 2.81, 3.13, 3.13, 3.14, 3.14, 3.17, 3.17]}, "next_atom_beyond_those_A": 4.46, "Voronoi_volume_A3": 16.5, "from_the_nearest_Mo_site_A": 0.02, "Bader_charge_e": -0.49}, "emptiest_Mo_site_before_it_was_emptied": {"neighbours_A": {"Mo": [2.73, 2.73, 2.73, 2.73, 2.73, 2.73, 2.73, 2.73, 3.15, 3.15, 3.15, 3.15, 3.15, 3.15]}, "next_atom_beyond_those_A": 4.46, "Voronoi_volume_A3": 15.6}, "nearest_atom_to_that_site_now_A": 2.68, "Sb_to_that_A": 4.43, "over_the_lowest_form_eV": {"r²SCAN": 0.73}}], "lowest_form_over_the_lowest_state_of_Sb_here_eV": {"r²SCAN": 2.29, "PBEsol": 2.25, "RPBE": 2.04}, "main_hops": [{"hop": 1, "between_forms": ["A", "A"], "atoms_that_move_A": [["Sb", 2.19]], "Sb_at_the_top": {"neighbours_A": {"Mo": [2.71, 2.71, 2.71, 2.71, 2.71, 2.71]}, "next_atom_beyond_those_A": 3.42, "Voronoi_volume_A3": 20.2, "Bader_charge_e": -0.32}, "top_over_its_two_ends_eV": {"r²SCAN": [0.67, 0.67]}, "top_over_the_lowest_form_eV": {"r²SCAN": 0.67}}, {"hop": 2, "between_forms": ["A", "B"], "atoms_that_move_A": [["Mo", 2.68]], "Mo_at_the_top": {"neighbours_A": {"Mo": [2.62, 2.68, 2.68, 2.7, 2.7, 2.79, 3.18, 3.18], "Sb": [3.1]}, "next_atom_beyond_those_A": 3.57, "Voronoi_volume_A3": 19.2, "Bader_charge_e": 0.12}, "top_over_its_two_ends_eV": {"r²SCAN": [1.89, 1.16]}, "top_over_the_lowest_form_eV": {"r²SCAN": 1.89}}], "lowest_route_in_any_direction": {"hops_in_a_repeat": 7, "repeat_A": 2.74, "highest_hop": 2, "migration_barrier_eV": {"r²SCAN": 1.89, "PBEsol": 1.77, "RPBE": 1.7}}}, {"defect": "Sb as an interstitial, or on a site beside an interstitial Mo atom", "not_calculated": "The learned potential put this defect's forms, and any routes that it found, over 1 eV above another's."}], "at_the_interface": [{"defect": "Sb on a site", "searched": {"PET-MAD": {"starts": 44, "forms": 28}, "r²SCAN": {"forms": 6}}, "forms": [{"form": "A", "Sb": {"height_A": -1.08, "neighbours_A": {"Ti": [2.75, 2.92, 2.97], "Mo": [2.78, 2.8, 2.82, 2.82, 2.85, 2.88, 3.08, 3.18, 3.2, 3.21]}, "next_atom_beyond_those_A": 3.74, "Voronoi_volume_A3": 17.1, "from_the_nearest_Mo_site_A": 0.11, "Bader_charge_e": -0.87}, "over_the_lowest_form_eV": {"r²SCAN": 0.0}}, {"form": "B", "Sb": {"height_A": -1.09, "neighbours_A": {"Ti": [2.77, 2.81, 3.18], "Mo": [2.8, 2.8, 2.82, 2.83, 2.84, 2.89, 3.13, 3.18, 3.21, 3.23]}, "next_atom_beyond_those_A": 3.62, "Voronoi_volume_A3": 17.3, "from_the_nearest_Mo_site_A": 0.12, "Bader_charge_e": -0.84}, "over_the_lowest_form_eV": {"r²SCAN": 0.05}}, {"form": "C", "Sb": {"height_A": -1.13, "neighbours_A": {"Ti": [2.73, 2.98, 3.07], "Mo": [2.77, 2.78, 2.78, 2.79, 2.85, 2.87, 3.14, 3.17, 3.18, 3.25], "N": [3.51]}, "next_atom_beyond_those_A": 3.89, "Voronoi_volume_A3": 17.1, "from_the_nearest_Mo_site_A": 0.09, "Bader_charge_e": -0.8}, "over_the_lowest_form_eV": {"r²SCAN": 0.09}}], "lowest_form_over_the_lowest_state_of_Sb_here_eV": {"r²SCAN": 0.0, "PBEsol": 0.0, "RPBE": 0.0}}, {"defect": "Sb in place of Mo, with one Mo vacancy", "searched": {"PET-MAD": {"starts": 312, "forms": 286, "paths": 606}, "r²SCAN": {"forms": 45, "paths": 18, "further_tops_looked_at": 24}}, "forms": [{"form": "A", "Sb": {"height_A": -1.1, "neighbours_A": {"Ti": [2.75, 2.84, 3.31], "Mo": [2.75, 2.76, 2.87, 2.98, 2.98, 3.03, 3.09, 3.41]}, "next_atom_beyond_those_A": 3.48, "Voronoi_volume_A3": 19.7, "from_the_nearest_Mo_site_A": 0.39, "Bader_charge_e": -0.85}, "emptiest_Mo_site_before_it_was_emptied": {"height_A": -1.21, "neighbours_A": {"Mo": [2.68, 2.68, 2.69, 2.71, 2.74, 2.75, 3.12, 3.14, 3.19, 3.22], "Ti": [2.73, 3.05, 3.12]}, "next_atom_beyond_those_A": 3.61, "Voronoi_volume_A3": 16.2}, "nearest_atom_to_that_site_now_A": 2.32, "Sb_to_that_A": 2.32, "over_the_lowest_form_eV": {"r²SCAN": 0.0}}, {"form": "B", "Sb": {"height_A": -1.11, "neighbours_A": {"Ti": [2.73, 2.87, 3.35, 3.46], "Mo": [2.74, 2.76, 2.88, 2.96, 2.97, 3.05, 3.07, 3.4, 3.52], "N": [3.54]}, "next_atom_beyond_those_A": 4.1, "Voronoi_volume_A3": 19.6, "from_the_nearest_Mo_site_A": 0.45, "Bader_charge_e": -0.84}, "emptiest_Mo_site_before_it_was_emptied": {"height_A": -1.2, "neighbours_A": {"Mo": [2.66, 2.69, 2.71, 2.71, 2.73, 2.75, 3.13, 3.14, 3.15, 3.22], "Ti": [2.72, 3.0, 3.15]}, "next_atom_beyond_those_A": 3.6, "Voronoi_volume_A3": 16.1}, "nearest_atom_to_that_site_now_A": 2.26, "Sb_to_that_A": 2.26, "over_the_lowest_form_eV": {"r²SCAN": 0.01}}, {"form": "C", "Sb": {"height_A": -1.09, "neighbours_A": {"Mo": [2.75, 2.78, 2.86, 2.99, 3.0, 3.02, 3.07, 3.39], "Ti": [2.78, 2.81, 3.2]}, "next_atom_beyond_those_A": 3.59, "Voronoi_volume_A3": 19.8, "from_the_nearest_Mo_site_A": 0.31, "Bader_charge_e": -0.86}, "emptiest_Mo_site_before_it_was_emptied": {"height_A": -1.19, "neighbours_A": {"Mo": [2.68, 2.7, 2.72, 2.73, 2.74, 2.76, 3.12, 3.15, 3.2, 3.22], "Ti": [2.74, 2.94, 3.27]}, "next_atom_beyond_those_A": 3.61, "Voronoi_volume_A3": 16.4}, "nearest_atom_to_that_site_now_A": 2.42, "Sb_to_that_A": 2.42, "over_the_lowest_form_eV": {"r²SCAN": 0.06}}, {"form": "D", "Sb": {"height_A": -1.13, "neighbours_A": {"Ti": [2.76, 2.83, 3.4, 3.48], "Mo": [2.83, 2.83, 2.85, 2.85, 2.91, 3.06, 3.13, 3.24, 3.29], "N": [3.56]}, "next_atom_beyond_those_A": 4.13, "Voronoi_volume_A3": 19.1, "from_the_nearest_Mo_site_A": 0.15, "Bader_charge_e": -0.84}, "emptiest_Mo_site_before_it_was_emptied": {"height_A": -1.2, "neighbours_A": {"Mo": [2.66, 2.69, 2.71, 2.71, 2.73, 2.75, 3.13, 3.14, 3.15, 3.22], "Ti": [2.72, 3.0, 3.15]}, "next_atom_beyond_those_A": 3.6, "Voronoi_volume_A3": 16.1}, "nearest_atom_to_that_site_now_A": 2.56, "Sb_to_that_A": 2.62, "over_the_lowest_form_eV": {"r²SCAN": 0.13}}, {"form": "E", "Sb": {"height_A": -1.12, "neighbours_A": {"Mo": [2.74, 2.77, 2.82, 2.95, 3.0, 3.02, 3.04, 3.32, 3.42], "Ti": [2.8, 2.85, 3.05], "N": [3.48]}, "next_atom_beyond_those_A": 3.9, "Voronoi_volume_A3": 19.2, "from_the_nearest_Mo_site_A": 0.28, "Bader_charge_e": -0.81}, "emptiest_Mo_site_before_it_was_emptied": {"height_A": -1.17, "neighbours_A": {"Mo": [2.68, 2.71, 2.72, 2.74, 2.75, 2.76, 3.09, 3.13, 3.15, 3.17], "Ti": [2.71, 2.83, 3.32]}, "next_atom_beyond_those_A": 3.59, "Voronoi_volume_A3": 16.0}, "nearest_atom_to_that_site_now_A": 2.44, "Sb_to_that_A": 2.44, "over_the_lowest_form_eV": {"r²SCAN": 0.23}}, {"form": "F", "Sb": {"height_A": -1.15, "neighbours_A": {"Ti": [2.69, 2.98, 3.25], "Mo": [2.78, 2.8, 2.83, 2.83, 2.89, 3.04, 3.07, 3.15, 3.27]}, "next_atom_beyond_those_A": 3.55, "Voronoi_volume_A3": 19.0, "from_the_nearest_Mo_site_A": 0.2, "Bader_charge_e": -0.81}, "emptiest_Mo_site_before_it_was_emptied": {"height_A": -1.17, "neighbours_A": {"Mo": [2.7, 2.72, 2.73, 2.73, 2.76, 2.77, 3.13, 3.16, 3.19, 3.22], "Ti": [2.78, 2.85]}, "next_atom_beyond_those_A": 3.43, "Voronoi_volume_A3": 16.5}, "nearest_atom_to_that_site_now_A": 2.48, "Sb_to_that_A": 2.58, "over_the_lowest_form_eV": {"r²SCAN": 0.41}}, {"form": "G", "Sb": {"height_A": -1.16, "neighbours_A": {"Ti": [2.75, 2.97, 3.14], "Mo": [2.76, 2.79, 2.79, 2.8, 2.84, 2.85, 3.17, 3.17, 3.22]}, "next_atom_beyond_those_A": 3.54, "Voronoi_volume_A3": 17.6, "from_the_nearest_Mo_site_A": 0.08, "Bader_charge_e": -0.87}, "emptiest_Mo_site_before_it_was_emptied": {"height_A": -3.39, "neighbours_A": {"Mo": [2.66, 2.72, 2.72, 2.73, 2.73, 2.73, 2.74, 2.76, 3.12, 3.14, 3.14, 3.14, 3.15, 3.15]}, "next_atom_beyond_those_A": 4.38, "Voronoi_volume_A3": 15.5}, "nearest_atom_to_that_site_now_A": 2.66, "Sb_to_that_A": 3.11, "over_the_lowest_form_eV": {"r²SCAN": 1.08}}], "lowest_form_over_the_lowest_state_of_Sb_here_eV": {"r²SCAN": 2.05, "PBEsol": 2.04, "RPBE": 1.82}, "main_hops": [{"hop": 1, "between_forms": ["D", "F"], "atoms_that_move_A": [["Sb", 2.47]], "Sb_at_the_top": {"height_A": -1.09, "neighbours_A": {"Ti": [2.58, 3.12], "Mo": [2.68, 2.68, 2.76, 2.85, 3.26]}, "next_atom_beyond_those_A": 3.32, "Voronoi_volume_A3": 20.7, "Bader_charge_e": -0.69}, "top_over_its_two_ends_eV": {"r²SCAN": [1.05, 0.77]}, "top_over_the_lowest_form_eV": {"r²SCAN": 1.18}}, {"hop": 2, "between_forms": ["one that isn't listed", "F"], "atoms_that_move_A": [["Mo", 2.79]], "Mo_at_the_top": {"height_A": -2.48, "neighbours_A": {"Mo": [2.58, 2.6, 2.74, 2.76, 2.77], "Sb": [2.78]}, "next_atom_beyond_those_A": 3.17, "Voronoi_volume_A3": 19.6, "Bader_charge_e": 0.14}, "top_over_the_lowest_form_eV": {"r²SCAN": 1.91}}, {"hop": 3, "between_forms": ["G", "E"], "atoms_that_move_A": [["Mo", 2.72]], "Mo_at_the_top": {"height_A": -2.1, "neighbours_A": {"Mo": [2.62, 2.62, 2.62, 2.77, 2.78], "Sb": [2.7]}, "next_atom_beyond_those_A": 3.11, "Voronoi_volume_A3": 19.4, "Bader_charge_e": 0.03}, "top_over_its_two_ends_eV": {"r²SCAN": [0.83, 1.68]}, "top_over_the_lowest_form_eV": {"r²SCAN": 1.91}}], "lowest_route_along_[-111]": {"hops_in_a_repeat": 18, "repeat_A": {"[-111]": 7.28, "[1-12]": 2.57}, "highest_hop": 3, "migration_barrier_eV": {"r²SCAN": 1.91, "PBEsol": 1.81, "RPBE": 1.75}}, "lowest_route_along_[1-12]": {"hops_in_a_repeat": 18, "repeat_A": {"[-111]": 7.28, "[1-12]": 2.57}, "highest_hop": 3, "migration_barrier_eV": {"r²SCAN": 1.91, "PBEsol": 1.81, "RPBE": 1.75}}}, {"defect": "Sb as an interstitial, or on a site beside an interstitial Mo atom", "not_calculated": "The learned potential put this defect's forms, and any routes that it found, over 1 eV above another's."}], "result": {"in the perfect crystal": {"carried_in_r²SCAN_by": "Sb in place of Mo, with one Mo vacancy", "activation_energy_eV": {"r²SCAN": 4.18, "PBEsol": 4.02, "RPBE": 3.74}}, "along [-111]": {"carried_in_r²SCAN_by": "Sb in place of Mo, with one Mo vacancy", "activation_energy_eV": {"r²SCAN": 3.96, "PBEsol": 3.85, "RPBE": 3.57}}, "along [1-12]": {"carried_in_r²SCAN_by": "Sb in place of Mo, with one Mo vacancy", "activation_energy_eV": {"r²SCAN": 3.96, "PBEsol": 3.85, "RPBE": 3.57}}, "segregation_energy_eV_negative_if_bound": {"r²SCAN": -0.95, "PBEsol": -0.94, "RPBE": -0.89}, "easiest_top_over_the_lowest_state_in_the_perfect_crystal_eV": {"r²SCAN": 3.01, "PBEsol": 2.92, "RPBE": 2.68}, "easiest_direction_less_the_perfect_crystal_eV": {"r²SCAN": -0.22, "PBEsol": -0.17, "RPBE": -0.17}, "agreement": "The methods agree on the sign. In r²SCAN, PBEsol and RPBE the activation energy is lower along the interface. They span 0.05 eV, or 23% of the largest.", "with_the_segregation_energy_counted": {"about": "That difference plus the segregation energy is the change in the activation energy of the flux of Sb, while it's dilute and in equilibrium with the perfect crystal. A strongly bound one soon fills its sites, and then gains less.", "easiest_direction_less_the_perfect_crystal_eV": {"r²SCAN": -1.17, "PBEsol": -1.1, "RPBE": -1.06}, "agreement": "The methods agree on the sign. In r²SCAN, PBEsol and RPBE that flux has a lower activation energy along the interface. They span 0.11 eV, or 9% of the largest."}, "log10_rates": {"about": "The common logarithm of (kT/h) exp(−E/kT), per second, with that activation energy as E. The prefactor is assumed, and entropies and correlation are left out, so it may be off by a few powers of ten.", "at_100_C": {"easiest direction": {"r²SCAN": -40.6, "PBEsol": -39.1, "RPBE": -35.3, "spread": 5.3}, "perfect crystal": {"r²SCAN": -43.6, "PBEsol": -41.4, "RPBE": -37.6, "spread": 6.0}}, "at_400_C": {"easiest direction": {"r²SCAN": -16.5, "PBEsol": -15.7, "RPBE": -13.6, "spread": 2.9}, "perfect crystal": {"r²SCAN": -18.1, "PBEsol": -17.0, "RPBE": -14.9, "spread": 3.2}}}}, "structures": {"of": "Sb in place of Mo, with one Mo vacancy, at the interface, relaxed in r²SCAN", "cell_A": [[7.2762, 2.5725, 0.0], [-1.819, 12.8626, 0.0], [1.4082, 1.3979, 23.1221]], "interface_at_z_A": 11.56, "symbols": "N N N N N N N N N N N N N Ti Ti Ti Ti Ti Ti Ti Ti Ti Ti Ti Ti Ti Mo Mo Mo Mo Mo Mo Mo Mo Mo Mo Mo Mo Mo Mo Ti Ti Ti Ti Ti Ti Ti Ti Ti Ti Ti Ti Ti N N N N N N N N N N N N N Ti Ti Ti Ti Ti Ti Ti Ti Ti Ti Ti Ti Ti N N N N N N N N N N N N N Ti Ti Ti Ti Ti Ti Ti Ti Ti Ti Ti Ti Ti Mo Mo Mo Mo Mo Mo Mo Mo Mo Mo Mo Mo Mo Mo Mo Mo Mo Mo Mo Mo Mo Mo Mo Mo Mo Mo Mo Mo Mo Mo Mo Mo Mo Mo Mo Mo Mo Mo Mo Mo Mo Mo Mo Mo Mo Mo Mo Mo Mo Mo Mo Mo Mo Mo Mo Mo Mo Mo Mo Mo Mo Mo Mo Mo Mo Mo Mo Mo Sb", "lowest_form_A": [[0.02, 13.75, 18.85], [1.5, 11.16, 18.86], [6.19, 3.46, 18.85], [5.85, 13.73, 18.86], [7.36, 11.15, 18.87], [1.68, 6.02, 18.86], [2.94, 13.74, 18.85], [4.42, 11.15, 18.86], [5.99, 8.58, 18.86], [7.6, 6.03, 18.85], [3.03, 8.58, 18.87], [4.64, 6.02, 18.85], [3.26, 3.46, 18.85], [1.85, 2.61, 20.04], [1.47, 12.88, 20.05], [6.18, 5.19, 20.03], [5.85, 15.46, 20.05], [-0.0, 10.3, 20.05], [1.55, 7.74, 20.03], [4.77, 2.6, 20.05], [4.37, 12.88, 20.05], [5.86, 10.31, 20.04], [7.5, 7.76, 20.02], [2.92, 10.3, 20.05], [4.52, 7.74, 20.02], [3.21, 5.19, 20.02], [-0.44, 14.19, 22.39], [3.23, 3.9, 22.43], [2.43, 6.52, 22.39], [1.53, 9.12, 22.4], [0.56, 11.66, 22.37], [5.93, 3.9, 22.41], [5.13, 6.5, 22.4], [4.26, 9.12, 22.4], [3.32, 11.68, 22.38], [2.31, 14.2, 22.38], [7.82, 6.48, 22.42], [6.98, 9.1, 22.39], [6.07, 11.69, 22.39], [5.07, 14.22, 22.37], [4.37, 12.93, 12.78], [6.0, 10.29, 12.78], [1.4, 12.91, 12.72], [2.98, 10.3, 12.68], [4.66, 7.75, 12.75], [6.18, 5.18, 12.73], [0.06, 10.33, 12.75], [1.7, 7.74, 12.74], [3.27, 5.18, 12.73], [4.7, 2.6, 12.72], [0.34, 5.18, 12.73], [1.8, 2.6, 12.73], [5.8, 15.47, 12.73], [2.94, 12.04, 13.87], [4.51, 9.48, 13.9], [0.01, 12.03, 13.94], [1.58, 9.47, 13.91], [3.17, 6.91, 13.91], [4.69, 4.32, 13.92], [5.9, 12.04, 13.9], [0.22, 6.9, 13.91], [1.77, 4.33, 13.92], [3.25, 1.75, 13.93], [6.11, 6.91, 13.91], [7.61, 4.32, 13.93], [4.36, 14.61, 13.94], [2.91, 13.74, 15.12], [4.45, 11.18, 15.11], [-0.02, 13.75, 15.13], [1.53, 11.19, 15.11], [3.09, 8.62, 15.13], [4.63, 6.05, 15.13], [5.85, 13.74, 15.13], [0.13, 8.62, 15.13], [1.69, 6.05, 15.13], [3.22, 3.47, 15.13], [6.03, 8.62, 15.14], [7.57, 6.04, 15.13], [6.14, 3.46, 15.13], [1.48, 12.89, 16.39], [3.01, 10.32, 16.39], [5.83, 15.46, 16.39], [0.07, 10.32, 16.39], [1.63, 7.75, 16.38], [3.19, 5.17, 16.38], [4.41, 12.88, 16.39], [5.95, 10.32, 16.38], [7.52, 7.75, 16.38], [1.79, 2.6, 16.39], [4.58, 7.75, 16.38], [6.13, 5.17, 16.38], [4.72, 2.6, 16.39], [1.47, 14.6, 17.65], [2.98, 12.02, 17.65], [7.63, 4.32, 17.66], [0.05, 12.02, 17.65], [1.56, 9.44, 17.64], [3.12, 6.88, 17.64], [4.4, 14.6, 17.65], [5.9, 12.01, 17.65], [7.45, 9.44, 17.64], [1.75, 4.31, 17.65], [4.5, 9.44, 17.64], [6.07, 6.88, 17.64], [4.69, 4.32, 17.66], [4.6, 14.1, 1.48], [0.96, 1.24, 1.5], [0.06, 3.81, 1.53], [6.45, 8.96, 1.5], [5.52, 11.54, 1.47], [1.87, 14.1, 1.49], [2.78, 3.81, 1.52], [1.9, 6.38, 1.51], [0.98, 8.97, 1.47], [0.06, 11.54, 1.47], [5.5, 3.81, 1.51], [4.62, 6.39, 1.52], [3.71, 8.96, 1.48], [2.79, 11.54, 1.47], [3.7, 12.82, 3.71], [5.52, 15.38, 3.72], [6.43, 5.09, 3.73], [5.52, 7.67, 3.72], [4.61, 10.24, 3.71], [0.97, 12.82, 3.71], [1.88, 2.52, 3.73], [0.97, 5.09, 3.73], [0.06, 7.67, 3.71], [-0.85, 10.24, 3.71], [4.61, 2.52, 3.73], [3.7, 5.09, 3.73], [2.78, 7.67, 3.72], [1.88, 10.25, 3.72], [2.79, 11.53, 5.94], [4.61, 14.09, 5.97], [5.52, 3.8, 5.97], [4.61, 6.38, 5.96], [3.7, 8.94, 5.92], [0.06, 11.52, 5.96], [0.99, 1.22, 5.98], [0.06, 3.8, 5.96], [6.44, 8.95, 5.94], [5.53, 11.52, 5.92], [1.9, 14.09, 5.97], [2.79, 3.8, 5.96], [1.88, 6.39, 5.96], [0.97, 8.96, 5.94], [1.9, 10.23, 8.17], [3.75, 12.81, 8.19], [4.63, 2.52, 8.2], [3.7, 5.08, 8.2], [2.77, 7.66, 8.16], [-0.81, 10.26, 8.16], [5.56, 15.41, 8.2], [6.44, 5.09, 8.2], [5.5, 7.64, 8.16], [4.58, 10.2, 8.09], [1.04, 12.8, 8.22], [1.9, 2.52, 8.2], [0.97, 5.07, 8.18], [0.03, 7.66, 8.15], [0.95, 8.95, 10.36], [1.98, 14.11, 10.39], [2.79, 3.79, 10.41], [1.8, 6.34, 10.38], [4.72, 14.21, 10.39], [5.56, 3.82, 10.42], [4.53, 6.36, 10.39], [3.59, 8.88, 10.38], [0.24, 11.59, 10.38], [1.06, 1.25, 10.41], [7.3, 6.35, 10.4], [6.4, 8.9, 10.36], [5.14, 11.48, 10.46]], "top_of_the_easiest_route_A": [[0.02, 13.75, 18.85], [1.5, 11.16, 18.86], [6.19, 3.46, 18.85], [5.85, 13.73, 18.86], [7.36, 11.15, 18.87], [1.68, 6.02, 18.86], [2.94, 13.74, 18.85], [4.42, 11.15, 18.86], [5.99, 8.58, 18.86], [7.6, 6.03, 18.85], [3.03, 8.58, 18.87], [4.64, 6.02, 18.85], [3.26, 3.46, 18.85], [1.85, 2.61, 20.04], [1.47, 12.88, 20.05], [6.18, 5.19, 20.03], [5.85, 15.46, 20.05], [-0.0, 10.3, 20.05], [1.55, 7.74, 20.03], [4.77, 2.6, 20.05], [4.37, 12.88, 20.05], [5.86, 10.31, 20.04], [7.5, 7.76, 20.02], [2.92, 10.3, 20.05], [4.52, 7.74, 20.02], [3.21, 5.19, 20.02], [-0.44, 14.19, 22.39], [3.23, 3.9, 22.43], [2.43, 6.52, 22.39], [1.53, 9.12, 22.4], [0.56, 11.66, 22.37], [5.93, 3.9, 22.41], [5.13, 6.5, 22.4], [4.26, 9.12, 22.4], [3.32, 11.68, 22.38], [2.31, 14.2, 22.38], [7.82, 6.48, 22.42], [6.98, 9.1, 22.39], [6.07, 11.69, 22.39], [5.07, 14.22, 22.37], [4.44, 12.86, 12.79], [6.04, 10.3, 12.76], [1.45, 12.87, 12.7], [3.07, 10.25, 12.8], [4.69, 7.73, 12.74], [6.18, 5.16, 12.72], [0.09, 10.27, 12.78], [1.73, 7.72, 12.75], [3.27, 5.15, 12.7], [4.72, 2.58, 12.71], [0.34, 5.17, 12.73], [1.77, 2.6, 12.72], [5.8, 15.44, 12.74], [2.97, 12.02, 13.92], [4.57, 9.45, 13.93], [0.05, 12.02, 13.92], [1.61, 9.44, 13.94], [3.19, 6.88, 13.91], [4.7, 4.29, 13.91], [5.93, 12.02, 13.95], [0.25, 6.89, 13.92], [1.78, 4.31, 13.91], [3.26, 1.72, 13.86], [6.13, 6.88, 13.92], [7.62, 4.3, 13.93], [4.38, 14.59, 13.93], [2.92, 13.73, 15.11], [4.48, 11.17, 15.15], [0.01, 13.74, 15.11], [1.54, 11.17, 15.13], [3.1, 8.59, 15.15], [4.64, 6.02, 15.12], [5.88, 13.75, 15.14], [0.16, 8.6, 15.14], [1.72, 6.02, 15.13], [3.23, 3.44, 15.1], [6.05, 8.6, 15.14], [7.58, 6.03, 15.13], [6.16, 3.44, 15.13], [1.49, 12.88, 16.39], [3.02, 10.31, 16.4], [5.84, 15.46, 16.39], [0.08, 10.31, 16.4], [1.64, 7.73, 16.39], [3.2, 5.16, 16.38], [4.42, 12.88, 16.39], [5.97, 10.31, 16.4], [7.54, 7.73, 16.38], [1.8, 2.59, 16.38], [4.59, 7.73, 16.39], [6.14, 5.16, 16.38], [4.72, 2.59, 16.38], [1.47, 14.6, 17.65], [2.98, 12.02, 17.65], [7.64, 4.31, 17.65], [0.05, 12.02, 17.65], [1.57, 9.44, 17.65], [3.13, 6.87, 17.64], [4.4, 14.59, 17.65], [5.91, 12.01, 17.65], [7.45, 9.44, 17.64], [1.75, 4.31, 17.64], [4.51, 9.43, 17.65], [6.08, 6.87, 17.64], [4.69, 4.31, 17.65], [4.58, 14.12, 1.48], [0.94, 1.25, 1.5], [0.04, 3.83, 1.52], [6.43, 8.98, 1.5], [5.51, 11.56, 1.47], [1.85, 14.11, 1.49], [2.77, 3.82, 1.52], [1.88, 6.4, 1.51], [0.96, 8.98, 1.48], [0.04, 11.55, 1.47], [5.49, 3.82, 1.5], [4.6, 6.4, 1.52], [3.7, 8.98, 1.48], [2.77, 11.55, 1.47], [3.67, 12.84, 3.71], [5.49, 15.41, 3.71], [6.41, 5.12, 3.73], [5.49, 7.7, 3.72], [4.58, 10.28, 3.71], [0.94, 12.84, 3.72], [1.86, 2.55, 3.72], [0.95, 5.13, 3.72], [0.04, 7.7, 3.71], [-0.87, 10.28, 3.72], [4.58, 2.54, 3.74], [3.68, 5.12, 3.73], [2.76, 7.7, 3.72], [1.86, 10.27, 3.7], [2.73, 11.57, 5.94], [4.59, 14.14, 5.94], [5.49, 3.84, 5.95], [4.57, 6.42, 5.95], [3.67, 8.99, 5.94], [0.03, 11.57, 5.93], [0.95, 1.25, 5.98], [0.01, 3.84, 5.94], [6.38, 9.0, 5.95], [5.49, 11.56, 5.93], [1.84, 14.11, 5.99], [2.75, 3.85, 5.94], [1.84, 6.42, 5.94], [0.94, 9.0, 5.94], [1.8, 10.31, 8.12], [3.71, 12.88, 8.12], [4.63, 2.62, 8.11], [3.64, 5.13, 8.18], [2.72, 7.71, 8.16], [-0.88, 10.28, 8.13], [5.55, 15.42, 8.18], [6.37, 5.14, 8.18], [5.46, 7.7, 8.16], [4.54, 10.28, 8.16], [1.81, 2.61, 8.15], [0.91, 5.14, 8.17], [0.0, 7.7, 8.15], [0.87, 8.98, 10.39], [1.43, 13.71, 9.47], [2.71, 3.78, 10.36], [1.76, 6.35, 10.37], [5.54, 11.57, 10.38], [4.53, 14.14, 10.36], [5.43, 3.78, 10.39], [4.48, 6.36, 10.38], [3.62, 8.89, 10.38], [-0.12, 11.6, 10.35], [0.84, 1.3, 10.42], [7.22, 6.38, 10.39], [6.33, 8.94, 10.38], [2.75, 11.58, 10.47]]}, "run_times": ["search for forms and paths on the learned potential PET-MAD, 19 runs (127 to 175 atoms): 2 to 2,402 s each on 8 vCPUs (AMD EPYC, Intel Xeon).", "search for forms and paths on the learned potential PET-MAD, 2 runs (174 to 176 atoms): 2,111 to 7,587 s each on 16 vCPUs (AMD EPYC).", "force constants on the learned potential PET-MAD, from which DFT's optimiser starts, 17 runs (174 to 175 atoms): 57 to 351 s each on 8 vCPUs (AMD EPYC, Intel Xeon).", "r²SCAN relaxations of forms, paths and saddles in the DFT code, 19 runs (174 to 175 atoms): 21 to 219 s each on one H100.", "r²SCAN single point, with a search for lower electronic states, in the DFT code, 18 runs (127 to 175 atoms): 35 to 99 s each on one H100.", "PBEsol stresses of the perfect crystal, for its lattice, in the DFT code (1 atoms): 5 s on 16 vCPUs (AMD EPYC).", "PBEsol single point, with a search for lower electronic states, in the DFT code, 9 runs (127 to 175 atoms): 28 to 39 s each on one H100.", "RPBE stresses of the perfect crystal, for its lattice, in the DFT code (1 atoms): 4 s on 16 vCPUs (AMD EPYC).", "RPBE single point, with a search for lower electronic states, in the DFT code, 9 runs (127 to 175 atoms): 19 to 39 s each on one H100.", "r²SCAN single point, with a search for lower electronic states, in the DFT code (175 atoms): 56 s on one H200.", "PBEsol single point, with a search for lower electronic states, in the DFT code (175 atoms): 27 s on one H200.", "RPBE single point, with a search for lower electronic states, in the DFT code (175 atoms): 27 s on one H200.", "r²SCAN relaxations of forms, paths and saddles in the DFT code, 7 runs (127 to 128 atoms): 443 to 1,553 s each on 8 vCPUs (AMD EPYC 9755).", "r²SCAN single point, with a search for lower electronic states, in the DFT code (128 atoms): 387 s on 16 vCPUs (AMD EPYC).", "PBEsol single point, with a search for lower electronic states, in the DFT code (128 atoms): 217 s on 16 vCPUs (AMD EPYC).", "RPBE single point, with a search for lower electronic states, in the DFT code (128 atoms): 160 s on 16 vCPUs (AMD EPYC)."]}